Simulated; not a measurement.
{"formula": "CaLa2Y", "space_group": "R-3m", "property": "Bader charges", "method": {"name": "r²SCAN, with Bader's analysis of the density", "program": "our DFT code", "known_error": "In our tests on over 100 crystals, our DFT code's and VASP's mean charges of an element differed by 0.01 e in the median, and by about 0.3 e at most, in perchlorates, where our DFT code's match a calculation with all the electrons."}, "notes": ["A Bader charge is not an oxidation state: in a salt it's usually smaller, and in an alloy it also counts how the atoms share the space.", "Our own script averages the atoms' charges, and gives any maximum of the density on a bond between two like atoms of a non-metal or metalloid to those atoms."], "caution": "Some of these results are doubtful; see the notes after them.", "structure": {"cell": {"a": 3.753, "c": 37.357}, "sites": [["Ca", "3a", 0, 0, 0], ["La", "6c", 0, 0, 0.2463], ["Y", "3b", 0, 0, 0.5]], "relaxed_in": "r²SCAN", "starting_structure": "a calculated one from the Alexandria database"}, "values": {"mean_charges_e": null}, "ground_state": {"method": "r²SCAN", "program": "our DFT code", "energy_above_hull_meV_per_atom": 40, "magnetic_order": "antiferromagnetic"}, "notes_on_the_results": {"notes": ["A run for this analysis departs from the ground state's: a moment differs by 0.16 μB. So one of the two isn't converged, or they are in different states. For that reason its figures, which follow, don't count as the crystal's values.", "Bader charges, in e, as each element's mean: Ca +0.88, La −0.49 and Y +0.22.", "The density has maxima away from the nuclei, whose 0.12 electrons per formula unit belong to no atom.", "The atoms' regions have mean volumes, in Å³, of: Ca 23.4, La 47.3 and Y 32.7.", "The remaining notes are on the crystal's structure and ground state.", "DFT often gives a metal weak moments that the real one lacks, so this one's may not be real.", "In its magnetic order, a distortion shifts atoms by up to 0.01 Å, which is averaged out in the structure that is given."]}, "run_times": {"this_property": ["Our DFT code, r²SCAN single point with Bader charges, 2 runs (8 atoms, 784 k-points, spin-polarised): 2.6 to 2.8 min each on 16 vCPUs (AMD EPYC)."]}}